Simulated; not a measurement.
{"subject": "Diffusion of one Ni adatom on two layers of pseudomorphic Ni on Co(0001)", "series": ["Adatoms on two layers of pseudomorphic Ni on Co(0001), in which the adatom changes", "Ni adatoms on Co(0001), with a pseudomorphic cap beneath them, in which the cap changes"], "substrate": "The cell has Co₄₈Ni₃₂ and one adatom, in 10.06 × 10.06 Å at 60°, and is 24.0 Å high. It was cut from the hcp crystal (a = 2.516 Å in RPBE, and r²SCAN+rVV10's c/a of 1.626), with close-packed rows along x, and its lowest 32 atoms are held. The added element's arrangement is a chosen model, begun on the sites that continue the metal's own stacking, and wasn't compared with others, such as mixed, clustered or misfitted ones. In RPBE the slab's moments of over 0.3 μB are all parallel. The clean slab was relaxed in each semilocal method, also from one random shake, which found nothing lower by over 0.02 eV. No other reconstruction was tried, whatever the real face does.", "method": {"RPBE": "Plane-wave PAW in the DFT code, with a cutoff of 420 eV (the middle of a smooth one), 3 × 3 k-points centred on Γ, Gaussian smearing of 0.15 eV extrapolated to zero, and a dipole correction. Spin is collinear, with a free moment. Each site and saddle is converged to 0.03 eV/Å on DFT's own forces, and each saddle's DFT curvature along its path is negative or nearly zero, unless a doubt says otherwise. Forces had an SCF tolerance of 1e-6 eV an atom, which is looser than the default. Each energy had the default, and the program's search for lower electronic states. In a magnetic slab that search keeps the order of the slab's moments.", "r²SCAN+rVV10": "Converged in the same way at its own lattice constant (-2.1%), with a cutoff of 510 eV. Its points began at RPBE's, and it had no search of its own for other sites or paths.", "search": "The learned potential PET-OMat-S v1.0.0, corrected to this case's 11 RPBE points, proposed the structures. From 6 unlike places it found 2 sites and traced 1 path between sites, and 4 exchanges with one surface atom, of which DFT followed the lowest if it came within about 0.6 eV of the hops. Every energy here is DFT's, but which sites a saddle joins, and the stability of each point in other directions, rest on that corrected potential. An exchange that DFT didn't follow can still end far below the adatom's lowest site.", "left_out": "The energies have no zero-point or thermal part, and no spin–orbit coupling. The cell is neutral, and the surface has no defects but those named."}, "known_errors": ["No measurement on a strained, capped, alloyed or partly covered metal was compared. Against 87 measured barriers on flat faces, mostly of metals, r²SCAN+rVV10's median error is 26% (0.08 eV), more often too high than too low, which misses our mark of 20%. Between cases that share an adatom or a substrate and differ by over 0.1 eV, it has the right order in 169 of 186 pairs, with a mean error of 47% of the mean difference. The measurements have errors too, and those of different laboratories sometimes differ severalfold. On the 67 that all three have, the median errors are 25% in r²SCAN+rVV10, 26% in PBEsol and 19% in RPBE.", "Against 26 measured adsorption energies of metal atoms, nearly all on metals, r²SCAN+rVV10's median error is 26% (0.53 eV; always guessing the measured median gives 15%), and it binds too strongly in 21. That misses our mark of 10%.", "A harder search from other starts, begun on another potential, was made for 24 random cases of this sort. It changed none of 31 barriers by over 0.03 eV, and 2 more had a value in only one of the searches. Rearranged structures are only met by chance, and it met one over 0.1 eV below the usual search's lowest in 1 of those cases. In one its lowest site was 1.6 eV (20%) higher.", "In 15 random cases on flat metals, two more layers with a finer k-mesh and more vacuum changed barriers by a mean of 0.01 eV (2% of their mean size) and at most 0.03 eV, and adsorption energies by a mean of 0.04 eV (1% or less of their mean size) and at most 0.14 eV. In 1 case the larger cell gave no barrier. In one more the two cells' lowest sites were unlike structures, 2.8 eV apart.", "In 11 random cases on flat metals, a wider cell changed barriers by a mean of 0.01 eV (3% of their mean size) and at most 0.07 eV, and adsorption energies by a mean of 0.04 eV (1% of their mean size) and at most 0.11 eV. In one more the two cells' lowest sites were unlike structures, 1.1 eV apart."], "meanings": "An adsorption energy is from the clean slab and the free atom, and is negative where the atom binds. A barrier for hopping is the highest saddle on the lowest route that was found from the adatom's lowest site to a copy of it, less that site's energy. A structure counts as rearranged, and not as a site, if an atom of the slab has left its place, or if the adatom lies over 2 Å below where it would touch the slab from above (by covalent radii).", "energies_eV": {"barrier for hopping, in the easiest direction": {"RPBE": 0.082, "r²SCAN+rVV10": 0.116}, "adsorption energy": {"RPBE": -3.18, "r²SCAN+rVV10": -3.642}}, "rates_per_second": {"about": "At 25, 100, 250 and 400 °C, for crossing one copy of that saddle from the site that its barrier counts from, by transition-state theory with no tunnelling or recrossing. Every method takes RPBE's prefactors, which treat the adatom alone, on a held slab, as a quantum harmonic oscillator. The prefactors haven't been checked against measurements, and an error of 0.1 eV in a barrier changes a rate 49-fold at 25 °C and 5.6-fold at 400 °C.", "hopping, in the easiest direction": {"prefactor": "2.3e12, 2.3e12, 2.3e12, 2.3e12 (from vibrations of 3.1, 3.1 and 6.2 THz at the site, and 4.0 and 6.3 THz across the saddle)", "RPBE": "9.6e10, 1.8e11, 3.8e11, 5.7e11", "r²SCAN+rVV10": "2.5e10, 6.3e10, 1.8e11, 3.1e11"}}, "routes_in_RPBE": {"barrier for hopping, in the easiest direction": "Routes of this height span the whole plane. On the corrected potential one of them has 2 moves, of 1.5 and 1.5 Å, and advances by (-2.5, 0.0) Å."}, "sites_and_saddles_in_RPBE": {"lowest site": {"place": "an hcp hollow (above an atom of the second layer)", "nearest_neighbours_A": "3 Ni at 2.32", "height_over_the_clean_slab's_outermost_atom_A": 1.8, "most_displaced_atom_of_the_slab": "Ni, by 0.05 Å", "adatom's_Bader_charge_e": 0.08, "adatom's_Hirshfeld_moment_muB_along_the_top_layer's": 0.95, "change_in_the_work_function_eV": -0.41, "atoms_around_the_adatom_A": "Ni 0.00 0.00 0.00; Ni -1.29 0.74 -1.78; Ni 1.29 0.74 -1.78; Ni 0.00 -1.49 -1.78; Ni 0.00 2.90 -1.77; Ni -2.51 -1.46 -1.77; Ni 2.52 -1.45 -1.77; Ni 0.00 0.00 -3.84"}, "saddle of the hop": {"energy_over_the_lowest_site_eV": 0.082, "place": "a bridge", "nearest_neighbours_A": "2 Ni at 2.26, 1 Ni at 2.68, 1 Ni at 2.70", "height_over_the_clean_slab's_outermost_atom_A": 1.77, "most_displaced_atom_of_the_slab": "Ni, by 0.13 Å", "adatom's_Bader_charge_e": 0.07, "adatom's_Hirshfeld_moment_muB_along_the_top_layer's": 0.93, "change_in_the_work_function_eV": -0.39, "adatom's_rough_share_of_the_motion_along_the_path": 0.95, "atoms_around_the_adatom_A": "Ni 0.00 0.00 0.00; Ni 0.68 -1.16 -1.82; Ni -0.67 1.17 -1.82; Ni -1.82 -1.05 -1.67; Ni 1.84 1.06 -1.67; Ni -0.62 -3.28 -1.76; Ni -3.15 1.10 -1.76; Ni 3.17 -1.09 -1.76; Ni 0.64 3.29 -1.76; Ni 0.64 0.37 -3.82; Ni 1.91 -3.28 -1.77; Ni -1.88 3.29 -1.77"}, "other site 1": {"energy_over_the_lowest_site_eV": 0.002, "place": "an fcc hollow (above no atom of the second layer)", "nearest_neighbours_A": "3 Ni at 2.32", "height_over_the_clean_slab's_outermost_atom_A": 1.81, "most_displaced_atom_of_the_slab": "Ni, by 0.04 Å", "adatom's_Bader_charge_e": 0.08, "adatom's_Hirshfeld_moment_muB_along_the_top_layer's": 0.93, "change_in_the_work_function_eV": -0.41, "atoms_around_the_adatom_A": "Ni 0.00 0.00 0.00; Ni 1.28 -0.74 -1.78; Ni 0.00 1.48 -1.78; Ni -1.28 -0.74 -1.78; Ni 2.51 1.45 -1.78; Ni 0.00 -2.90 -1.78; Ni -2.52 1.45 -1.78; Ni 1.26 0.73 -3.85; Ni 0.00 -1.45 -3.85; Ni -1.26 0.73 -3.85"}}, "clean_surface": {"work_function_eV": {"RPBE": 4.87, "r²SCAN+rVV10": 4.99}, "top_layer's_d_band_centre_from_the_Fermi_level_eV": {"RPBE": {"Ni": -1.35}}, "largest_Hirshfeld_moment_of_an_atom_muB": {"RPBE": 1.79, "r²SCAN+rVV10": 1.83}}, "free_atom": {"moment_muB": {"RPBE": 2.0, "r²SCAN+rVV10": 2.0}}, "run_times": ["r²SCAN+rVV10 relaxation of a bulk metal in the DFT code (2 atoms): 14 s on 8 vCPUs (AMD EPYC).", "r²SCAN+rVV10 relaxation of a clean slab (80 atoms): 451 s on 16 vCPUs (AMD EPYC).", "RPBE relaxation of a bulk metal in the DFT code (2 atoms): 13 s on 8 vCPUs (AMD EPYC).", "RPBE relaxation of a clean slab, 2 runs (80 atoms): 39 to 226 s each on 16 vCPUs (AMD EPYC).", "search for sites and paths on the learned potential PET-OMat-S v1.0.0 (81 atoms): 105 s on 8 vCPUs (Intel Xeon).", "RPBE single points that steer the search in the DFT code, 3 runs (81 atoms): 149 to 192 s each on 16 vCPUs (AMD EPYC 9755, Intel Xeon, Intel Xeon 6975P-C).", "search for sites and paths on the learned potential PET-OMat-S v1.0.0, corrected to the DFT points so far, 2 runs (81 atoms): 102 to 159 s each on 8 vCPUs (AMD EPYC).", "RPBE points that settle a minimum, and its search for lower states, in the DFT code, 2 runs (81 atoms): 500 to 561 s each on 16 vCPUs (Intel Xeon, Intel Xeon Platinum 8488C).", "RPBE points that settle a saddle, and its search for lower states, in the DFT code (81 atoms): 385 s on 16 vCPUs (AMD EPYC).", "RPBE single point of a clean slab, with the search for lower states, in the DFT code (80 atoms): 274 s on 16 vCPUs (AMD EPYC).", "RPBE states of a free atom in the DFT code (1 atoms): 18 s on 8 vCPUs (AMD EPYC).", "RPBE single points for the adatom's vibrations in the DFT code, 2 runs (81 atoms): 494 to 635 s each on 16 vCPUs (Intel Xeon).", "r²SCAN+rVV10 single point of a clean slab, with the search for lower states, in the DFT code (80 atoms): 1,015 s on 16 vCPUs (Intel Xeon).", "r²SCAN+rVV10 states of a free atom in the DFT code (1 atoms): 150 s on 8 vCPUs (AMD EPYC).", "r²SCAN+rVV10 points that settle a minimum, and its search for lower states, in the DFT code, 2 runs (81 atoms): 1,202 to 1,744 s each on 16 vCPUs (Intel Xeon).", "r²SCAN+rVV10 points that settle a saddle, and its search for lower states, in the DFT code (81 atoms): 3,305 s on 16 vCPUs (Intel Xeon)."]}